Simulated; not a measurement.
{"formula": "Ni8N", "space_group": "Fm-3m", "property": "optical response and colour of a metal", "method": {"name": "r²SCAN", "program": "dft", "known_error": "In our tests on 21 metals, its reflectance near 633 nm missed the measured one by 4 percentage points in the median, but by 19 to 28 in copper, TiN and AuAl₂, and in an earlier test by 38 in VN."}, "notes": ["The spectrum is that of independent particles, without local fields or spin–orbit coupling. The free electrons' damping isn't calculated, but taken as 0.1 eV. The transitions between bands are smeared by 0.1 eV, and their lifetimes, which would smooth peaks and dips, are left out.", "A reflectance is a flat surface's at normal incidence, and the colour is that of its mirror reflection in daylight. They and ε are means over polarisations. The film is free-standing and has that mean ε, and the sunlight is AM1.5G. The sphere is far smaller than the wavelength, and a value for a range is a mean over photon energy.", "These are the figures of the magnetic order that is given, and can change much with that order. The plasma energy and colour can be far off if the moments are false.", "The lowest plasmon is taken as the first energy at which ε₁ rises through zero with an ε₂ under 2, or under 5 if that zero is sharp.", "The remaining notes are on the crystal's structure and ground state.", "r²SCAN can give a metal moments that are too large, or that the real one lacks, and can choose the wrong order."], "structure": {"cell": {"a": 7.147}, "sites": [["Ni", "8c", 0.25, 0.25, 0.25], ["Ni", "24e", 0.2576, 0, 0], ["N", "4a", 0, 0, 0]], "relaxed_in": "r²SCAN", "starting_structure": "a guess, made by putting other elements into another crystal's structure, and relaxing or resizing it with learned potentials"}, "values": {"unscreened_plasma_energy_of_free_electrons_eV": 2.95, "lowest_plasmon_eV": null, "interband_onset_eV": null, "reflectance_percent": {"450 nm": 57, "550 nm": 58, "633 nm": 61, "650 nm": 62}, "permittivity_at_633_nm": {"ε1": -7.0, "ε2": 20}, "interband_ε2": {"0.5 eV": 134, "0.75 eV": 68, "1 eV": 52, "1.25 eV": 30, "1.5 eV": 27, "2 eV": 20, "3 eV": 11, "5 eV": 7.6}, "plasmonic_quality_−ε1/ε2_at_633_nm": 0.34, "colour_CIELAB": {"L*": 81, "a*": 2, "b*": 2, "C*": 2}, "sunlight_absorbed_by_an_opaque_piece_percent": 35, "daylight_through_a_10_nm_film_percent": 24, "absorption_of_a_small_sphere_in_water_um2_per_um3": {"400 to 700 nm": 17, "700 to 1350 nm": 4.4}, "mean_interband_ε2_from_800_to_2500_nm": 53}, "ground_state": {"method": "r²SCAN", "program": "dft", "energy_above_hull_meV_per_atom": 79, "magnetic_order": "ferromagnetic"}, "notes_on_the_results": {"notes": ["The DFT code found the electrons' ground state again for the spectrum, with its own PAW datasets, at the structure that an earlier build had relaxed. The spectrum's ε₁ includes, at each photon energy, the part from the empty bands above those that are summed, and from the atoms' cores where their datasets allow that.", "The mean ε₁ first rises through zero at 8.09 eV, but with an ε₂ of 3.0 that is too damped to count as a plasmon. With such a loss a zero counts only if its width is under a fifth of its energy, and this one's width is more than that energy. The mean ε has no plasmon up to 24 eV.", "The mean ε₂ of the transitions between bands is already over 1 at 0.3 eV, the lowest energy that is looked at, so no onset is given.", "The absorption of a small sphere of it in water has no strong, clear peak between 0.5 and 5 eV, but rises to 68 μm² per μm³ by 5 eV. The sphere's plasmon needs ε₁ near −3.5 and a small ε₂.", "The remaining notes are on the crystal's structure and ground state.", "The crystal's relaxation began in space group I4/mmm with 9 atoms in the primitive cell, and ended within 0.03 Å of the higher symmetry of space group Fm-3m."]}, "run_times": {"this_property": ["r²SCAN single point with independent-particle optics (9 atoms, 1,024 k-points, 72 empty bands, k·p interpolation between the k-points, spin-polarised): 80 s on 16 vCPUs (Intel Xeon)."]}}